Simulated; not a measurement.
{"formula": "CsTlCrO4", "space_group": "P2_1/m", "property": "effective masses", "method": {"name": "r²SCAN without spin–orbit coupling or phonons, as the bare bands' conductivity masses, averaged over each edge's carriers at 300 K", "program": "The DFT code and BoltzTraP2 26.3.1"}, "notes": ["A carrier's mass is the harmonic mean over directions.", "The distance to the next band is the least at one k-point, among the states within 0.1 eV of the edge.", "Spin–orbit coupling on its heavy atoms can change the masses markedly.", "Coordinates of k are in the reciprocal axes of the conventional cell.", "The remaining notes are on the crystal's structure and ground state.", "In a chromate or an alkali metal's vanadate, the gap in r²SCAN can be too wide, as four were by 15 to 23% in our tests."], "caution": "Some of these results are doubtful; see the notes after them.", "structure": {"cell": {"a": 5.653, "b": 6.034, "c": 8.268, "beta": 102.67}, "sites": [["Cs", "2e", 0.1849, 0.25, 0.1164], ["Tl", "2e", 0.7998, 0.25, 0.4734], ["Cr", "2e", 0.4179, 0.25, 0.7275], ["O", "2e", 0.3522, 0.25, 0.5209], ["O", "2e", 0.7144, 0.25, 0.7893], ["O", "4f", 0.3053, 0.026, 0.7942]], "relaxed_in": "r²SCAN", "starting_structure": "a calculated one from the Alexandria database"}, "values": {"electron_mass_mₑ": 5.6, "electron_masses_by_direction_mₑ": {"along b": 3.0, "at 2° from a": 5.8, "at 2° from the normal to the ab plane": 36}, "electron_density_of_states_mass_mₑ": 7.9, "effective_density_of_conduction_states_at_300_K_per_cm3": 5.6e+20, "conduction_bottom_at": "zone-boundary point k = (0.5, 0, −0.5)", "distance_to_the_next_conduction_band_eV": 0.0, "hole_mass_mₑ": 1.3, "hole_masses_by_direction_mₑ": {"along a": 0.53, "along b": 2.4, "normal to the ab plane": 10}, "hole_density_of_states_mass_mₑ": 1.9, "effective_density_of_valence_states_at_300_K_per_cm3": 6.6e+19, "valence_top_at": "zone-boundary point k = (0.5, 0, −0.5)", "distance_to_the_next_valence_band_eV": 0.52}, "ground_state": {"method": "r²SCAN", "program": "dft", "energy_above_hull_meV_per_atom": 6, "magnetic_order": "none"}, "notes_on_the_results": {"on_the_method": {"known_error": "We have no test on bands as narrow as its electrons', whose masses depend strongly on the functional, and whose real carriers often hop as small polarons, while in our tests the holes' masses of nine semiconductors were 13% off HSE06's."}}, "run_times": {"this_property": ["r²SCAN single point with band energies, 5 runs (14 atoms, 36 k-points): from 5 s (bands at 63 k-points) to 46 s (bands at 320 k-points) on 16 vCPUs (Intel Xeon), summing to 2.1 min.", "r²SCAN single point with band energies (14 atoms, 36 k-points, bands at 1 k-point): 10 s on 4 vCPUs (Intel Xeon).", "BoltzTraP2, band interpolation and Boltzmann transport (14 atoms, 6 bands, 585 irreducible k-points): 7 s on 4 vCPUs (AMD EPYC).", "Together these used 35 vCPU-minutes."]}}